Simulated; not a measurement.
{"title": "A matched pair for the selective deposition of Ru: Ru(EtCp)₂, with IiPr as the inhibitor, on Ru(0001) and on SiOCH", "precursor": "Ru(EtCp)₂ [bis(ethylcyclopentadienyl)ruthenium]", "inhibitor": "IiPr [1,3-diisopropylimidazol-2-ylidene]", "series": ["Selective deposition: Ru(EtCp)₂ [bis(ethylcyclopentadienyl)ruthenium], after each inhibitor, on two surfaces. The first is bare Ru(0001), and the second is methylated amorphous SiO₂ (a model of SiOCH), with 2.8 Si–CH₃ and 1.4 OH per nm²"], "method": "Plane-wave PAW DFT, on periodic slabs. Learned potentials quenched any glass and proposed the poses and paths, and r²SCAN+rVV10 refined the lowest, so it gives the structures, bond lengths and charges. The other functionals' energies are single points on those structures, with hybrids only where the slab has a gap. A lower pose or path may exist, and only a few sorts of first reaction were searched. On a layer those were up to three sorts at what is left of the surface, and one attack on the inhibitor.", "known_errors": "Such calculations failed our test of whether they predict a measured selectivity. A kinetic rule, which we fixed beforehand, turned their energies into a call of growth on one surface, on the other, or with no selectivity. It was right for 22 of 50 published cases (44%), where always saying “no selectivity” is right for 25. Of the 25 selective cases it got 6 and had 3 backwards, and it called 9 of the other 25 selective. Where all the functionals agreed it was right for 19 of 38. On 24 further cases it got 11, as does that same guess. This tests the slabs, the energies and that rule together, and says nothing of any one energy's accuracy. The simpler comparisons of rates that are given here weren't tested themselves, and neither they nor the methods' agreement should be read as a forecast of whether or where a film grows. Each surface is one small, ideal patch, which is taken to stay as it is. A rate is that of the most reactive site that was found, however scarce, so a face with few such sites can seem as reactive as one with many. Steps, grain boundaries, dirt, later reactions, the precursor's decomposition in the gas and the growth of nuclei are left out, so a ratio of first steps' rates isn't a film's selectivity. This method's transition states missed our check against measurements: r²SCAN+rVV10 put 18 of 19, mostly of small molecules on silicon and metals, lower against the gas than experiments do, and was off by 0.38 eV on average (76% of their mean size, or 3.7 decades in a rate at 250 °C), and rev-vdW-DF2 by 0.30 eV (59%). A second check judged r²SCAN+rVV10's mean errors by pass marks that we fixed beforehand. Its measurements are mostly of small molecules, and its desorptions mostly of weakly bound ones, near 200 K. The 55 free-energy barriers to desorption from metals were 22% off, mostly too high, which passes, but is no better than guessing one value for all (rev-vdW-DF2 was 30% off, mostly too low, and misses). Without Au and Ag r²SCAN+rVV10's error is 32%, which would miss. The 31 on bare oxides and graphite were 18% off, which passes (rev-vdW-DF2 was 29% off, and misses). The 20 prefactors of desorption were 1.5 decades off, mostly too high, which only just passes, but is no better than guessing one value for all. The 16 free-energy barriers to a first reaction on metals were 26% off, mostly too low, which misses (rev-vdW-DF2 was 26% off, mostly too low, and misses). The 14 free-energy barriers to a layer's decomposition on metals were 51% off, mostly too high, which misses, and is no better than guessing one value for all (rev-vdW-DF2 was 50% off, and misses). The worst was four times too high, in a perfect layer that left its fragments no free site, and 3 more layers gave no value. The 10 chances that a precursor reacts at a collision were 4.2 decades off, too high in 8, which misses, and is no better than guessing one value for all (rev-vdW-DF2 was 4.0 decades off, too high in 8, and misses). About half of those references are our estimates from the dose that saturates a face, whereas the calculation is for its best site. The 12 chances that H₂ or CH₄ reacts at a collision with a metal were 1.6 decades off, too high in 12, which passes (rev-vdW-DF2 was 1.0 decades off, too high in 10, and passes). The 43 full layers' densities were 27% off, which misses. On metals the outcome was right for 42 of 43 molecules that react on heating, and 18 of 27 that leave whole, which misses. Another 5 of its slowest cases hadn't ended. No rate was checked for a precursor of Mo, Ru or Hf, on a native oxide, or for any precursor on a layer. The SiOCH slab may not be in its lowest form. ", "definitions": "Energies are electronic ones, in eV, with no zero-point term. A binding energy, a top and a reaction energy count from the surface and the molecule apart, and are negative where they lie lower. A reaction's top is its highest saddle, or what stands in for one, and its products may lie higher still. Its barrier is that top above the whole molecule's bound state, as it's given. No barrier was searched between that state and the gas or a path's start, so the desorption barrier is taken as the binding's size. A reaction's values are those of the site where its path was followed, and its product may lie lower at another. A table of the fastest reaction's rates takes each method's own fastest at each temperature. But on a layer each reaction's way in from the gas was followed too, and gives the top where it's the harder step. A star marks what is bound to the surface, and ·H a molecule or ligand that has taken up a hydrogen.", "rates": {"about": "Rates are by transition-state theory, from each named method's energies on r²SCAN+rVV10's structures, with a value for each temperature. The spread is the range of the methods' logarithms. rev-vdW-DF2 and optB88-vdW are close kin, so their agreement shows little. Gases are ideal, with their translation, rigid rotation, symmetry number and spin. Calculated vibrations are r²SCAN+rVV10's harmonic ones, of the whole molecule and of the surface's light atoms that it engages. A small imaginary one counts as real, and any under 50 cm⁻¹ is raised to that. Estimated vibrations come from a rule of ours, which turns a gas's rigid motions into soft vibrations and is fitted to calculated ones, so their prefactors are only typical ones. On 919 calculated states, most of them outside that fit, it misses the free energy's thermal part by 12% on average (about 13-fold in a rate at 280 °C), and by far more with bulky ligands, so it's shifted to match a like calculated state where there is one. For a bulky precursor that is bonded or reacting on an insulator's layer, that shift instead comes from fits of ours to how tightly its structure is held, made on about 4,000 calculated states. With each face left out in turn, they miss those states' thermal part by 5% on average (about threefold in a rate at 250 °C). They're less sure in the most crowded states, and at a top that is no saddle. On a conductor's layer the same fits are used, and are less sure, since they were made on insulators. They're corrected there by half of their mean miss on the clean face, for that precursor or else for others. Every site is taken to cover 0.2 nm², to match the calculated one, to ignore its neighbours and to trap each molecule that strikes it while it's empty. Desorption follows from that by detailed balance. “At once” marks a constant over kT/h, about 10¹³ s⁻¹, where this theory fails and no spread is given. A reaction's rate is how fast an unreacted site is converted for good, if that were its only reaction. A product can fall back until its by-product leaves, or until a further step uses it up, which is assumed to take a second. Only the time that a site spends unreacted is counted, so a rate can exceed that step's. A reaction with no barrier, whose product lies below the bound molecule, is taken straight from the gas, with no wait as that molecule, so its rate is an upper limit. An H atom that splits off an arriving molecule on a metal is assumed not to return. The rate includes the wait for a molecule, so it can't exceed the collisions, and methods that all reach that limit may still differ on the barrier. Tunnelling, other conformers and a weakly bound molecule's free gliding are left out, so the spread isn't the whole error. These are single steps on an ideal face, and not rates of growth.", "celsius": [150, 250, 350], "pressures_Pa": {"precursor": 10, "inhibitor": 100}}, "surfaces": {"Ru(0001)": {"is": "bare Ru(0001)", "work_function_eV": {"r²SCAN+rVV10": 5.15}}, "SiOCH": {"is": "methylated amorphous SiO₂ (a model of SiOCH), with 2.8 Si–CH₃ and 1.4 OH per nm²", "note": "This is one patch of 1.5 nm² of one glass, whose sites differ from each other and from other patches'. It has strained small rings, and hollows about 5 Å deep. Its methyls are all on top, where a real low-k film also has them inside, and often pores.", "slab's_band_edges_from_the_vacuum_eV": {"r²SCAN+rVV10": {"highest_filled": -7.73, "lowest_empty": -1.43}, "HSE06-D3(BJ)": {"highest_filled": -8.57, "lowest_empty": -1.24}}}}, "precursor_on_the_clean_surfaces": {"Ru(0001)": {"cell": "1.01 nm², 64 atoms before the gas, 3×3 k-points and 510 eV", "doubts": ["Some of these results are doubtful; see the notes after them."], "whole_molecule": {"held_by": "3 bonds between its Ru and the face's Ru and 5 bonds between its C and the face's Ru", "shortest_distances_Å": {"its Ru to the face's Ru": 2.56, "its C to the face's Ru": 2.14}, "its_most_stretched_bond": "Ru–C, by 114%", "bader_charge_of_the_bound_molecule_e": -0.38, "binding_energy_eV": {"r²SCAN+rVV10": -3.15, "rev-vdW-DF2": -2.7, "optB88-vdW": -2.62, "spread": "0.53 eV (17%)"}, "vibrations": "calculated", "desorption": {"log10_prefactor_per_second_at_250_C": 18.1, "log10_rate_constant_per_second": {"r²SCAN+rVV10": [-20.3, -13.0, -8.0], "rev-vdW-DF2": [-15.0, -8.6, -4.3], "optB88-vdW": [-14.0, -7.9, -3.7], "spread": [6.3, 5.1, 4.3]}}}, "fastest_reaction_by_r²SCAN+rVV10_at_250_C": {"equation": "Ru(EtCp)₂ → C₁₄H₁₇Ru* + H*, by C–H scission", "doubts": ["Its top is the highest structure on the lowest way through all that DFT's search calculated, and may be no true saddle.", "Some of these results are doubtful; see the notes after them."], "sort": "scission of one of its C–H bonds", "lengths_at_its_top_Å": {"C–H, parting": 1.44}, "bader_charge_of_the_gas's_atoms_at_its_end_e": -0.59, "barrier_eV": {"r²SCAN+rVV10": 0.21, "rev-vdW-DF2": 0.18, "optB88-vdW": 0.22, "spread": "0.04 eV (19%)"}, "reaction_energy_eV": {"r²SCAN+rVV10": -3.94, "rev-vdW-DF2": -3.44, "optB88-vdW": -3.31, "spread": "0.63 eV (16%)"}, "vibrations": "calculated", "log10_prefactor_per_second_at_250_C": 13.0, "notes_on_the_results": {"doubts": ["An approximate top stands in for its transition state, so its rate is rough.", "On its path the molecule comes near its periodic image, so the values include that contact."]}}, "log10_rate_of_the_fastest_reaction_per_site_per_second": {"r²SCAN+rVV10": [4.2, 4.1, 4.1], "rev-vdW-DF2": [4.2, 4.1, 4.1], "optB88-vdW": [4.2, 4.1, 4.1], "spread": [0.0, 0.0, 0.0]}, "other_reactions": [{"equation": "Ru(EtCp)₂ → Ru(EtCp)* + EtCp*", "no_result": "DFT followed it, but its top, its product or its rate was unsound, so its values are left out. As calculated it wasn't clearly faster than those that are given, though it might be."}], "notes_on_the_results": {"doubts": ["The bound molecule comes within 2.3 Å of its periodic image, so its energy includes that contact.", "The bound molecule has a bond far longer than in the gas (Ru–C, by 114%), so it's only loosely called whole. Its binding, and the barriers that count from it, are those of a molecule that has already opened or partly come apart."]}}, "SiOCH": {"cell": "1.45 nm², 109 atoms before the gas, 1×1 k-points and 540 eV", "whole_molecule": {"held_by": "no bond or hydrogen bond, going by distances", "shortest_distances_Å": {"its C to the face's H": 2.1}, "bader_charge_of_the_bound_molecule_e": 0.03, "binding_energy_eV": {"r²SCAN+rVV10": -0.84, "rev-vdW-DF2": -0.77, "optB88-vdW": -1.1, "HSE06-D3(BJ)": -0.97, "ωB97M-V": -0.9, "spread": "0.33 eV (39%)"}, "vibrations": "calculated", "desorption": {"log10_prefactor_per_second_at_250_C": 17.3, "log10_rate_constant_per_second": {"r²SCAN+rVV10": [8.6, 10.3, 11.4], "rev-vdW-DF2": [9.3, 10.9, 11.9], "optB88-vdW": [5.5, 7.8, 9.3], "HSE06-D3(BJ)": [7.0, 9.0, 10.3], "ωB97M-V": [7.8, 9.6, 10.8], "spread": [3.8, 3.1, 2.6]}}}, "fastest_reaction_by_r²SCAN+rVV10_at_250_C": {"equation": "O–H* + Ru(EtCp)₂ → O–Ru(EtCp)* + EtCpH", "doubts": ["Some of these results are doubtful; see the notes after them."], "sort": "exchange of its EtCp with the face's O–H", "lengths_at_its_top_Å": {"O–H, parting": 1.24, "H–C, forming": 1.35, "Ru–O, forming": 2.17}, "barrier_eV": {"r²SCAN+rVV10": 2.02, "rev-vdW-DF2": 1.98, "optB88-vdW": 1.91, "HSE06-D3(BJ)": 2.21, "ωB97M-V": 2.35, "spread": "0.44 eV (22%)"}, "reaction_energy_with_the_by_product_in_the_gas_eV": {"r²SCAN+rVV10": 1.98, "rev-vdW-DF2": 1.89, "optB88-vdW": 1.57, "HSE06-D3(BJ)": 1.96, "ωB97M-V": 2.02, "spread": "0.45 eV (23%)"}, "desorption_barrier_of_the_by_product_eV": {"r²SCAN+rVV10": 1.73, "rev-vdW-DF2": 1.62, "optB88-vdW": 1.71, "HSE06-D3(BJ)": 1.57, "ωB97M-V": 1.57, "spread": "0.16 eV (9%)"}, "vibrations": "calculated", "log10_prefactor_per_second_at_250_C": 12.2, "notes_on_the_results": {"doubts": ["A stretch of its way has no located saddle, and a higher one may lie there."]}}, "log10_rate_of_the_fastest_reaction_per_site_per_second": {"r²SCAN+rVV10": [-18.6, -14.5, -11.5], "rev-vdW-DF2": [-17.8, -13.6, -10.9], "optB88-vdW": [-13.9, -10.6, -8.3], "HSE06-D3(BJ)": [-18.7, -14.3, -11.4], "ωB97M-V": [-19.5, -15.1, -12.5], "spread": [5.6, 4.5, 4.2]}}}, "inhibitor_on_the_clean_surfaces": {"Ru(0001)": {"cell": "1.01 nm², 64 atoms before the gas, 3×3 k-points and 510 eV", "doubts": ["Some of these results are doubtful; see the notes after them."], "whole_molecule": {"held_by": "2 bonds between its N and the face's Ru and 5 bonds between its C and the face's Ru", "shortest_distances_Å": {"its N to the face's Ru": 2.07, "its C to the face's Ru": 2.13}, "its_most_stretched_bond": "C–N, by 8%", "bader_charge_of_the_bound_molecule_e": -0.58, "binding_energy_eV": {"r²SCAN+rVV10": -3.28, "rev-vdW-DF2": -2.8, "optB88-vdW": -2.68, "spread": "0.60 eV (18%)"}, "vibrations": "calculated", "desorption": {"log10_prefactor_per_second_at_250_C": 19.9, "log10_rate_constant_per_second": {"r²SCAN+rVV10": [-19.7, -12.1, -7.0], "rev-vdW-DF2": [-14.0, -7.5, -3.1], "optB88-vdW": [-12.4, -6.2, -2.0], "spread": [7.3, 5.9, 5.0]}}}, "fastest_reaction_by_r²SCAN+rVV10_at_250_C": {"equation": "IiPr → C₉H₁₅N₂* + H*, by C–H scission", "doubts": ["Some of these results are doubtful; see the notes after them."], "sort": "scission of one of its C–H bonds", "lengths_at_its_top_Å": {"C–H, parting": 1.54}, "bader_charge_of_the_gas's_atoms_at_its_end_e": -1.13, "barrier_eV": {"r²SCAN+rVV10": 0.65, "rev-vdW-DF2": 0.63, "optB88-vdW": 0.74, "spread": "0.11 eV (17%)"}, "top_eV": {"r²SCAN+rVV10": -2.63, "rev-vdW-DF2": -2.17, "optB88-vdW": -1.94, "spread": "0.69 eV (26%)"}, "reaction_energy_eV": {"r²SCAN+rVV10": -3.47, "rev-vdW-DF2": -2.94, "optB88-vdW": -2.66, "spread": "0.81 eV (23%)"}, "vibrations": "calculated", "log10_prefactor_per_second_at_250_C": 13.2, "notes_on_the_results": {"doubts": ["By r²SCAN+rVV10 at 250 °C its H could return within a second, so its rate holds only if that H is carried off.", "On its path the molecule comes near its periodic image, so the values include that contact.", "Its reaction energy is that of a lower form of the product, to which no way was calculated."]}}, "log10_rate_of_the_fastest_reaction_per_site_per_second": {"r²SCAN+rVV10": [5.3, 5.3, 5.2], "rev-vdW-DF2": [5.3, 5.3, 5.2], "optB88-vdW": [5.2, 5.3, 5.2], "spread": [0.1, 0.0, 0.0]}, "notes_on_the_results": {"doubts": ["The bound molecule comes within 2.9 Å of its periodic image, so its energy includes that contact."]}}, "SiOCH": {"cell": "1.45 nm², 109 atoms before the gas, 1×1 k-points and 540 eV", "whole_molecule": {"held_by": "1 bond between its C and the face's Si", "shortest_distances_Å": {"its C to the face's Si": 1.98}, "bader_charge_of_the_bound_molecule_e": 0.09, "binding_energy_eV": {"r²SCAN+rVV10": -0.94, "rev-vdW-DF2": -0.86, "optB88-vdW": -1.13, "HSE06-D3(BJ)": -1.01, "ωB97M-V": -0.96, "spread": "0.27 eV (29%)"}, "vibrations": "calculated", "desorption": {"log10_prefactor_per_second_at_250_C": 18.6, "log10_rate_constant_per_second": {"r²SCAN+rVV10": [9.1, 10.9, 12.1], "rev-vdW-DF2": [10.0, 11.7, 12.8], "optB88-vdW": [6.8, 9.0, 10.6], "HSE06-D3(BJ)": [8.3, 10.3, 11.6], "ωB97M-V": [8.8, 10.7, 12.0], "spread": [3.2, 2.7, 2.2]}}}, "fastest_reaction_by_r²SCAN+rVV10_at_250_C": {"equation": "O–H* + IiPr → O* and (IiPr·H)*", "doubts": ["Some of these results are doubtful; see the notes after them."], "sort": "protonation of its carbene by the face's O–H", "bader_charge_of_the_gas's_atoms_at_its_end_e": 0.53, "reaction_energy_eV": {"r²SCAN+rVV10": -1.57, "rev-vdW-DF2": -1.55, "optB88-vdW": -1.92, "HSE06-D3(BJ)": -1.64, "ωB97M-V": -1.56, "spread": "0.37 eV (24%)"}, "vibrations": "calculated", "notes_on_the_results": {"doubts": ["No barrier was found on the path to its product. By r²SCAN+rVV10 at 250 °C its product mostly falls back, so its rate rests on the assumed further step, and would be higher if that is quicker."]}}, "log10_rate_of_the_fastest_reaction_per_site_per_second": {"r²SCAN+rVV10": [3.3, 0.0, -2.3], "rev-vdW-DF2": [3.1, -0.2, -2.4], "optB88-vdW": [5.3, 3.3, 0.5], "HSE06-D3(BJ)": [4.1, 0.7, -1.7], "ωB97M-V": [3.2, -0.1, -2.3], "spread": [2.2, 3.5, 2.9]}}}, "inhibitor_layers": {"Ru(0001)": {"form": "a layer of C₉H₁₅N₂ from IiPr, held by N–Ru and C–Ru bonds (IiPr → C₉H₁₅N₂* + ½ H₂)", "doubts": ["Some of these results are doubtful; see the notes after them."], "molecules_in_the_cell": 3, "molecules_per_nm2": 1.9, "height_Å": 5.0, "bonds_to_the_face": {"N–Ru": {"for_each_molecule": 2.0, "mean_Å": 2.21}, "C–Ru": {"for_each_molecule": 4.3, "mean_Å": 2.23}}, "share_of_the_face_hidden_from_above": 0.93, "widest_opening_from_above_Å": 1.7, "widest_opening_with_one_missing_Å": 6.1, "energy_of_adding_the_first_eV": {"r²SCAN+rVV10": -2.81, "rev-vdW-DF2": -2.4, "optB88-vdW": -2.32, "spread": "0.49 eV (17%)"}, "notes_on_the_results": {"doubts": ["The program warned of the cell with 4 molecules (density in vacuum)."]}}, "SiOCH": {"form": "a layer of C₉H₁₇N₂ from IiPr, in place of some of the face's H (IiPr + H* → C₉H₁₇N₂*)", "doubts": ["Some of these results are doubtful; see the notes after them."], "molecules_in_the_cell": 1, "molecules_per_nm2": 0.7, "height_Å": 3.5, "share_of_the_face_hidden_from_above": 0.36, "widest_opening_from_above_Å": 7.6, "face's_protons_left_in_the_cell": {"O–H": 1}, "energy_of_adding_the_first_eV": {"r²SCAN+rVV10": -1.56, "rev-vdW-DF2": -1.56, "optB88-vdW": -1.92, "HSE06-D3(BJ)": -1.64, "ωB97M-V": -1.56, "spread": "0.36 eV (23%)"}, "notes_on_the_results": {"doubts": ["The layer that we call full hides 36% of the face, not counting the face's own groups, and has an opening 7.6 Å wide. One more molecule can be added, and only our criterion on its energy stops the layer there."]}}}, "precursor_on_a_full_layer": {"Ru(0001)": {"cell": "1.57 nm², with 178 atoms in the slab and its layer, 2×2 k-points and a cutoff of 510 eV", "doubts": ["Some of these results are doubtful; see the notes after them."], "not_searched": ["The clean face's reaction Ru(EtCp)₂ → Ru(EtCp)* + EtCp* wasn't searched here."], "whole_molecule": {"held_by": "no bond or hydrogen bond, going by distances", "shortest_distances_Å": {"its H to an inhibitor's H": 2.08}, "height_of_its_Ru_above_the_undisturbed_layer's_highest_heavy_atom_Å": 2.8, "bader_charge_of_the_bound_molecule_e": 0.0, "binding_energy_eV": {"r²SCAN+rVV10": -0.81, "rev-vdW-DF2": -0.7, "optB88-vdW": -1.0, "spread": "0.30 eV (37%)"}, "vibrations": "estimated", "desorption": {"log10_prefactor_per_second_at_250_C": 18.2, "log10_rate_constant_per_second": {"r²SCAN+rVV10": [9.9, 11.5, 12.6], "rev-vdW-DF2": [11.3, 12.6, "at once"], "optB88-vdW": [7.7, 9.7, 11.1], "spread": [3.6, 2.9, null]}}}, "fastest_reaction_by_r²SCAN+rVV10_at_250_C": {"equation": "Ru(EtCp)₂ → C₁₄H₁₇Ru* + H*, by C–H scission", "doubts": ["Some of these results are doubtful; see the notes after them."], "sort": "scission of one of its C–H bonds", "lengths_at_its_top_Å": {"C–H, parting": 1.41}, "barrier_eV": {"r²SCAN+rVV10": 1.59, "rev-vdW-DF2": 1.69, "optB88-vdW": 1.8, "spread": "0.21 eV (13%)"}, "reaction_energy_eV": {"rev-vdW-DF2": 0.5, "optB88-vdW": 0.3}, "vibrations": "estimated", "log10_prefactor_per_second_at_250_C": 12.4, "notes_on_the_results": {"doubts": ["By r²SCAN+rVV10 at 250 °C its H could return within a second, so its rate holds only if that H is carried off.", "The search took the layer to a lower form. Relaxed alone in r²SCAN+rVV10, it lies 0.17 eV lower for the reaction's top and 0.17 eV lower for the products on the surface, and those energies count from it. No barrier to the layer's change was calculated."]}}, "log10_rate_of_the_fastest_reaction_per_site_per_second": {"r²SCAN+rVV10": [-9.8, -8.4, -7.3], "rev-vdW-DF2": [-12.4, -10.4, -9.0], "optB88-vdW": [-10.2, -8.6, -7.5], "spread": [2.6, 2.0, 1.7]}, "notes_on_the_results": {"doubts": ["The search took the layer to a lower form. Relaxed alone in r²SCAN+rVV10, it lies 0.27 eV lower for the bound precursor, and that energy counts from it. No barrier to the layer's change was calculated."]}}, "SiOCH": {"note": "These take the layer as given, though r²SCAN+rVV10 doesn't show it to stay at 150 or 250 or 350 °C.", "cell": "1.45 nm², with 136 atoms in the slab and its layer, 1×1 k-points and a cutoff of 540 eV", "not_searched": ["No attack on the inhibitor was searched, since none of the usual sorts suits it and this precursor."], "whole_molecule": {"held_by": "no bond or hydrogen bond, going by distances", "shortest_distances_Å": {"its H to the face's O": 2.28}, "height_of_its_Ru_above_the_undisturbed_layer's_highest_heavy_atom_Å": 0.3, "bader_charge_of_the_bound_molecule_e": 0.01, "binding_energy_eV": {"r²SCAN+rVV10": -0.85, "rev-vdW-DF2": -0.79, "optB88-vdW": -1.07, "HSE06-D3(BJ)": -0.89, "ωB97M-V": -0.96, "spread": "0.28 eV (33%)"}, "vibrations": "estimated", "desorption": {"log10_prefactor_per_second_at_250_C": 18.2, "log10_rate_constant_per_second": {"r²SCAN+rVV10": [9.4, 11.1, 12.2], "rev-vdW-DF2": [10.2, 11.7, 12.8], "optB88-vdW": [6.8, 9.0, 10.5], "HSE06-D3(BJ)": [8.9, 10.7, 11.9], "ωB97M-V": [8.1, 10.1, 11.4], "spread": [3.4, 2.7, 2.3]}}}, "fastest_reaction_by_r²SCAN+rVV10_at_250_C": {"equation": "O–H* + Ru(EtCp)₂ → O–Ru(EtCp)* + EtCpH", "sort": "exchange of its EtCp with the face's O–H", "lengths_at_its_top_Å": {"O–H, parting": 1.32, "H–C, forming": 1.29, "Ru–O, forming": 2.1}, "barrier_eV": {"r²SCAN+rVV10": 2.92, "rev-vdW-DF2": 2.91, "optB88-vdW": 2.75, "HSE06-D3(BJ)": 3.13, "ωB97M-V": 3.23, "spread": "0.48 eV (16%)"}, "reaction_energy_with_the_by_product_in_the_gas_eV": {"r²SCAN+rVV10": 2.73, "rev-vdW-DF2": 2.73, "optB88-vdW": 2.39, "HSE06-D3(BJ)": 2.75, "ωB97M-V": 2.73, "spread": "0.36 eV (13%)"}, "desorption_barrier_of_the_by_product_eV": {"r²SCAN+rVV10": 1.41, "rev-vdW-DF2": 1.36, "optB88-vdW": 1.45, "HSE06-D3(BJ)": 1.2, "ωB97M-V": 1.24, "spread": "0.25 eV (18%)"}, "vibrations": "estimated", "log10_prefactor_per_second_at_250_C": 12.3}, "log10_rate_of_the_fastest_reaction_per_site_per_second": {"r²SCAN+rVV10": [-27.9, -22.0, -18.6], "rev-vdW-DF2": [-28.0, -22.3, -18.9], "optB88-vdW": [-23.8, -18.6, -15.4], "HSE06-D3(BJ)": [-28.5, -23.2, -19.8], "ωB97M-V": [-28.7, -23.6, -20.1], "spread": [4.9, 5.0, 4.7]}}}, "precursor_on_a_layer_with_one_molecule_missing": {"SiOCH": "The cell holds one molecule, so this is the clean surface."}, "comparison": {"about": "These are calculated steps on ideal slabs, and no forecast of whether or where a film grows, even where the methods agree. A rule that we built on such steps called 22 of 50 published cases of selective deposition rightly (44%), where always saying “no selectivity” gets 25. What follows comes from the same states as the rates above. The precursor's uptake is how often an empty site gains it for at least a second. Where the bound molecule stays that long, every collision is assumed to count, less any that a calculated saddle before that state turns back. Otherwise it's the collisions times the chance of its likeliest reaction that leaves its central atom there. It has a range where a product can fall back or carry that atom off, or where the whole molecule, if it ignored its neighbours, would fill most sites but leaves within a second, as the further step that uses that state up takes a second or no time. Where r²SCAN+rVV10 has a by-product leave within that second, its calculated exit is the further step, and gives no range. By our own criterion the inhibitor stays where a lone molecule takes the layer's form within 100 s at 100 Pa, and then can't return to the gas within a second. A form that loses an H to a metal, or an acidic one to a bare metallic nitride's N or a metal's adsorbed O (whose hop to the metal is assumed), stays instead unless it's over 0.2 eV uphill in free energy, with that H adsorbed or gone as H₂ at 0.1 Pa, and always where we lack the H's energy. The layer is then taken to be complete, unless heat removes one of its molecules, or takes one over the top of a scission on a metal (other than a β hydrogen's), within a second, which may only thin it, and the precursor then has no rate. Nor has it where a form that wouldn't last crosses such a top, or loses one of two fragments other than H, sooner than it returns to the gas. Otherwise, where no form stays the surface is taken to be clean, though a few molecules may still break there, and where only another form does, whose layer wasn't calculated, the precursor has no rate. A layer is full by our own cut-off on what a further molecule gains, and a missing molecule's site is as it was before the inhibitor came. Further bonds, cross-links and reactions of a molecule's leftover ligands are left out, and only a few sorts of loss were searched. A form that has given off a by-product is assumed not to return, though on a hydroxylated oxide it might, by taking a neighbouring OH's proton.", "the_inhibitor's_fate": {"Ru(0001)": {"note": "These leave out its decomposition, which has no calculated rate.", "r²SCAN+rVV10": ["stays unless it decomposes", "stays unless it decomposes", "stays unless it decomposes"], "rev-vdW-DF2": ["stays unless it decomposes", "stays unless it decomposes", "stays unless it decomposes"], "optB88-vdW": ["stays unless it decomposes", "stays unless it decomposes", "stays unless it decomposes"]}, "SiOCH": {"note": "These leave out its decomposition, which has no calculated rate.", "r²SCAN+rVV10": ["doesn't stay", "doesn't stay", "doesn't stay"], "rev-vdW-DF2": ["doesn't stay", "doesn't stay", "doesn't stay"], "optB88-vdW": ["stays", "doesn't stay", "doesn't stay"], "HSE06-D3(BJ)": ["doesn't stay", "doesn't stay", "doesn't stay"], "ωB97M-V": ["doesn't stay", "doesn't stay", "doesn't stay"]}}, "log10_of_the_precursor's_uptake_on_Ru(0001)_over_that_on_SiOCH": {"without the inhibitor": {"r²SCAN+rVV10": ["18.8 to 22.8", 18.6, 15.6], "rev-vdW-DF2": ["19.1 to 22.0", 17.8, 15.0], "optB88-vdW": ["14.4 to 18.1", 14.7, 12.4], "spread": [4.7, 3.9, 3.2]}}, "at_250_C": {"the inhibitor": "By r²SCAN+rVV10, on Ru(0001) the inhibitor stays unless it decomposes, and on SiOCH it doesn't stay. On Ru(0001) no rate is given for the layer's loss by heat or H₂. The film's own surface is like Ru(0001), so in this model further doses of the inhibitor would fare on the film as they do there.", "without the inhibitor": "By r²SCAN+rVV10, on Ru(0001) the precursor binds by 3.2 eV and stays, and is assumed to be taken up at every collision, which is an upper limit, as any barrier on its way in is left out. On Ru(0001) its bound state already has a bond far longer than in the gas, and so is partly reacted. On SiOCH the precursor is taken up by reacting (O–H* + Ru(EtCp)₂ → O–Ru(EtCp)* + EtCpH), at under 10^-10 s⁻¹. On SiOCH part of that reaction's way has no calculated top, so the rate may be too high. Its calculated uptake is at least tenfold faster on Ru(0001) by all 3 methods."}}, "run_times": {"about": "Measured hours of all the calculations that this pair draws on, most of which other records share. A card is a GPU.", "programs": ["dft", "dft", "PET-MAD-S 1.6.0", "dft-python", "simple-dftd3 1.7"], "r²SCAN+rVV10": {"core_hours": 1457.14, "card_hours": 0.3}, "rev-vdW-DF2": {"core_hours": 143.15}, "optB88-vdW": {"core_hours": 153.02}, "HSE06-D3(BJ)": {"core_hours": 20.01, "card_hours": 0.04}, "ωB97M-V": {"core_hours": 65.93, "card_hours": 0.09}, "searches, and other runs": {"core_hours": 380.68, "card_hours": 0.16}}}